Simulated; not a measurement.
{"formula": "Rb2Se2O7", "space_group": "C2/c", "property": "large polarons", "method": {"name": "r²SCAN, by Fröhlich's model and Feynman's solution of it, from the band masses, the Born charges and the vibrations at Γ", "program": "dft", "known_error": "In our tests on six simple semiconductors and halides, the electrons' coupling lay within 20% of the value that follows from measurements in five (listed by Devreese, arXiv:cond-mat/0004497) and was half of it in CuCl (whose measured phonon we took from memory), and holes, edges of d or f bands and compounds of Pb, Bi or Po weren't tested."}, "notes": ["Spin–orbit coupling is left out. Where an edge is made of the levels of Se, other than s levels, it can change that carrier's mass severalfold, and the other values change with the mass.", "Masses are in electron masses, at the polar phonons' energy from each band edge, and α is the Fröhlich coupling. The model leaves out short-range forces, which can trap a carrier whatever its α.", "Here k is in the reciprocal vectors of the cell that is given.", "The remaining notes are on the crystal's structure and ground state.", "The gap in r²SCAN is typically 20 to 30% too narrow, by our tests."], "caution": "Some of these results are doubtful; see the notes after them.", "values": {"electron_frohlich_coupling": 4.73, "electron_polaron_binding_meV": 145, "electron_polaron_mass_m_e": 2.5, "hole_frohlich_coupling": 26.2, "hole_polaron_binding_meV": null, "hole_polaron_mass_m_e": null, "mean_longitudinal_polar_phonon_meV": 29}, "structure": {"cell": {"a": 13.161, "b": 7.807, "c": 7.807, "beta": 94.01}, "sites": [["Rb", "8f", 0.1453, 0.1457, 0.3601], ["Se", "8f", 0.1046, 0.3232, 0.8645], ["O", "4e", 0, 0.5656, 0.25], ["O", "8f", 0.0561, 0.2066, 0.0101], ["O", "8f", 0.1574, 0.2062, 0.7239], ["O", "8f", 0.1729, 0.4837, 0.9343]], "relaxed_in": "r²SCAN", "starting_structure": "a calculated one from the Materials Project"}, "ground_state": {"method": "r²SCAN", "program": "dft", "energy_above_hull_meV_per_atom": 0, "magnetic_order": "none"}, "notes_on_the_results": {"notes": ["ε∞ is 2.46 and ε₀ is 5.79, and 1/ε∞ − 1/ε₀, as a mean over directions, is 0.232. The longitudinal polar modes that screen most lie between 11 and 117 meV. One mean stands for them only roughly.", "Electrons, at Γ: the conductivity mass is 0.72, and α uses ⟨√m⟩² = 0.72. Summed over the polar modes, α is 4.73, and with a mean phonon of 29 meV the length √(ħ/2mω) is 13.6 Å. The polaron is bound by 145 meV, and its mass is 2.5.", "Holes, at a point near k = (0.4, 0.42, 0.16): the conductivity mass is 15, and α uses ⟨√m⟩² = 22. Summed over the polar modes, α is 26.24, and with a mean phonon of 29 meV the length √(ħ/2mω) is 2.4 Å. The polaron is bound by 2210 meV, and its mass is 360000. With the band's anisotropy, the coupling is taken to add to the polaron's mass as α = 33.22 would in a round band. By direction and band, the masses run from about 7.8 to 58 or more, so one mass stands for them only roughly. The polaron's binding and mass count as no value, since so strongly coupled a carrier may well trap itself and hop, which a large polaron's model doesn't describe.", "The lowest vibration at Γ, at 20 cm⁻¹, is too near zero to tell whether the crystal would distort.", "The remaining notes are on the crystal's structure and ground state.", "Learned potentials relaxed some other structures of this formula and put them higher, and DFT didn't calculate them, so one may still be lower."]}, "run_times": {"this_property": ["r²SCAN DFPT Γ-point phonons, permittivity and Born charges with their ground state (22 atoms, 24 k-points, further k-points of its own for the field's response): 50 s on 16 vCPUs (AMD EPYC).", "r²SCAN single point with band energies, 2 runs (22 atoms, 24 k-points): 20 s (bands at 105 k-points) and 34 s (bands at 393 k-points) on 16 vCPUs (AMD EPYC).", "r²SCAN single point with band energies (22 atoms, 24 k-points, bands at 1 k-point): 11 s on 4 vCPUs (AMD EPYC).", "Together these used 28 vCPU-minutes."]}}